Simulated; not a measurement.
{"formula": "NbV2W", "space_group": "P4/mmm", "property": "electric field gradients and quadrupole couplings", "method": {"name": "r²SCAN", "program": "dft", "known_error": "In our tests on 74 crystals, none a known magnet or with a U, 83 quadrupole couplings lay typically 10% from the measured ones, but small ones can be far off, and in four salts with nearly degenerate d orbitals Fe's Mössbauer splittings were mostly 1.6 to 3 times too large."}, "notes": ["The gradients are for atoms at rest. Vzz is the tensor's principal value of largest size. A coupling is the size of eQVzz/h, for the isotope's tabulated quadrupole moment Q (Stone, IAEA, INDC(NDS)-0833, 2021).", "Spin–orbit coupling is left out, which can move the gradients at and beside W. In our tests it moved some heavy elements' by next to nothing, and Bi's in Bi₂Se₃ by over half.", "We haven't compared a gradient at W with measurement, so the known error doesn't cover it.", "The gradients are those of the magnetic state, whose order, uneven filling of the orbitals or slight distortion can give a site a gradient or an asymmetry that the structure's symmetry forbids. Where it makes a site's atoms differ, the largest is given. An NQR line leaves out the hyperfine field of that order, which would split it."], "caution": "Some of these results are doubtful; see the notes after them.", "structure": {"cell": {"a": 3.101, "c": 6.271}, "sites": [["Nb", "1a", 0, 0, 0], ["V", "2h", 0.5, 0.5, 0.2605], ["W", "1b", 0, 0, 0.5]], "relaxed_in": "r²SCAN", "starting_structure": "a calculated one from the Alexandria database"}, "values": {"sites": {"Nb": {"Vzz_1e21_V_per_m2": -3.37, "asymmetry": 0.0, "Vzz_axis": "along c", "isotope": "93Nb", "quadrupole_coupling_size_MHz": 26.1, "highest_NQR_line_MHz": 4.35}, "V": {"Vzz_1e21_V_per_m2": 0.58, "asymmetry": 0.0, "isotope": "51V", "quadrupole_coupling_size_MHz": 0.725, "highest_NQR_line_MHz": 0.155}, "W": {"Vzz_1e21_V_per_m2": 1.31, "asymmetry": 0.0}}}, "ground_state": {"method": "r²SCAN", "program": "dft", "energy_above_hull_meV_per_atom": 80, "magnetic_order": "antiferromagnetic", "kind_of_order_is_decided_in_this_method": false}, "notes_on_the_results": {"notes": ["By Löwdin's projections, Nb's d orbitals hold 4.53 electrons, and dxy + dx²−y² − (dxz + dyz)/2 − dz² is +0.01, with z along the axis of Vzz. These counts move charge from anions to cations, so they compare only between sites with like neighbours, and to about 0.03 electron. A positive imbalance makes Vzz more positive, but uneven p orbitals, which aren't counted, often outweigh it.", "At V and W, a coarser mesh of k-points may change the gradient by up to a quarter, or by 0.04 × 10²¹ V/m² where it is small.", "The remaining notes are on the crystal's structure and ground state.", "The magnetic order is undecided, since the lowest states are too close to rank with confidence. DFT often gives a metal weak moments that the real one lacks, so this one's may not be real."]}, "run_times": {"this_property": ["r²SCAN single point with electric field gradients, 2 runs (8 atoms, spin-polarised): 34 s (1,600 k-points) and 56 s (4,000 k-points) on 16 vCPUs (Intel Xeon).", "r²SCAN single point (8 atoms, 1,944 k-points, spin-polarised): 37 s on 16 vCPUs (Intel Xeon).", "Together these used 34 vCPU-minutes."]}}